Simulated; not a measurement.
{"formula": "In2V2O7", "space_group": "Cm", "property": "refractive index and optical absorption", "method": {"name": "r²SCAN+U by independent particles, moved to HSE06's gap, without excitons, local fields, phonons or spin–orbit coupling", "program": "dft", "known_error": "We have no test on magnets, and in our tests on 54 other crystals with direct gaps over 1.2 eV, it missed the refractive index measured below the gap by 3% on average."}, "notes": ["Spin–orbit coupling, which is left out, may change the gap and this spectrum.", "HSE06 can hold up moments and open a false gap in a compound that is really a metal, as many with one d electron or a mixed valence are.", "The onsets share the error of HSE06's gap. In our tests on seven magnetic oxides of Ti or V, HSE06's gap was 0.9 to 2.2 eV wider than the measured one.", "The remaining notes are on the crystal's structure and ground state.", "The crystal's structure is within 0.1 Å of space group C2/m.", "r²SCAN+U can choose the wrong magnetic order, or give one to a crystal that really has none.", "A U can give moments to a compound with one d electron that really has none, as it does the metal SrVO₃, and VO₂, whose ions really pair.", "With a U, an order of the d orbitals can distort a crystal far more than it really does."], "caution": "Some of these results are doubtful; see the notes after them.", "values": {"refractive_index_at_long_wavelengths": 2.27, "electronic_permittivity": 5.17, "refractive_index_at_589_nm": 2.65, "refractive_index_at_589_nm_by_polarisation": {"at 29° from c": 2.1, "along b": 2.11, "at 19° from a": 3.49}, "birefringence_at_long_wavelengths": 0.741, "birefringence_at_589_nm": 1.391, "abbe_number": null, "onset_of_direct_absorption_at_1_per_μm_eV": 2.48, "onset_above_band_gap_eV": 0.18, "onset_of_direct_absorption_at_10_per_μm_eV": 2.58, "direct_absorption_at_589_nm_per_μm": 0, "efficiency_of_an_ideal_solar_cell_0.5_μm_thick_by_direct_absorption_percent": 11.7}, "structure": {"cell": {"a": 6.355, "b": 9.127, "c": 5.142, "beta": 100.13}, "sites": [["In", "4b", 0, 0.187, 0], ["V", "2a", 0.2478, 0, 0.6016], ["V", "2a", 0.7478, 0, 0.397], ["O", "2a", 0.0725, 0, 0.2741], ["O", "2a", 0.5008, 0, 0.5006], ["O", "2a", 0.9277, 0, 0.7229], ["O", "4b", 0.2301, 0.3325, 0.2127], ["O", "4b", 0.2712, 0.1662, 0.7982]], "relaxed_in": "r²SCAN+U (U = 1 eV on V)", "starting_structure": "a calculated one from the Alexandria database"}, "ground_state": {"method": "r²SCAN+U", "program": "dft", "energy_above_hull_meV_per_atom": 26, "magnetic_order": "ferromagnetic", "kind_of_order_is_decided_in_this_method": false}, "notes_on_the_results": {"notes": ["Every transition is moved up by 1.73 eV, which makes the least direct gap 2.48 eV, as in HSE06. The band gap in HSE06 is 2.30 eV, and without phonons nothing is absorbed between the two.", "The transition across r²SCAN+U's least direct gap, at Γ, is weak: its Kane energy 2|p|²/m is 0.46 eV, as a mean over polarisations. No transition at that point up to 3.0 eV higher has a mean Kane energy of 1 eV.", "Some polarisation reaches 1 per μm at 2.48 eV, and at 2.60 eV all of them do, a spread of 0.12 eV. The first polarisation lies at 32° from a and the last at 41° from c, 89° apart.", "Up to 9 eV, the mean ε₂, smoothed, has peaks of 13 at 2.9 eV and 6.8 at 7.9 eV.", "The mean index rises by 0.8910 from 656 to 486 nm, for an Abbe number of 1.9, which doesn't count, since the crystal absorbs at or near those wavelengths.", "Sunlight (AM1.5G) offers 9.0 mA/cm² above the band gap of 2.30 eV, of which a film 500 nm thick on a mirror, with no reflection at its front, absorbs 6.4 by direct transitions. With only the radiative loss of a perfect absorber with that gap, a film's efficiency would be 11.7%. That is as uncertain as the absorption near the edge.", "The shift exceeds the gap that it corrects, so the strength of the absorption near the edge is uncertain. Where that absorption is strong, the index is uncertain too, even at long wavelengths. In a magnet one shift for all transitions is crude, and those within an ion's own shell, which colour many such crystals, are missing.", "The remaining notes are on the crystal's structure and ground state.", "The crystal's relaxation began in space group C2/m with 11 atoms in the primitive cell, and didn't keep that symmetry.", "The magnetic order is undecided, since the lowest states are too close to rank with confidence.", "The gap depends on the order: in r²SCAN+U and on the same k-points, another state, with opposed spins and no net moment, has a gap that is 0.28 eV wider."]}, "run_times": {"this_property": ["HSE06 single point with band energies (11 atoms, 48 k-points, bands at 4 k-points, spin-polarised): 2.3 min on 16 vCPUs (AMD EPYC).", "r²SCAN+U single point with independent-particle optics, 2 runs (11 atoms, 288 k-points, spin-polarised): 29 s (1 k-point for the optics, 25 empty bands) and 4.9 min (43 empty bands) on 16 vCPUs (AMD EPYC).", "Together these used 2.0 vCPU-hours."]}}